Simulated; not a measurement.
{"formula": "TaRh3", "space_group": "R-3m", "property": "optical response and colour of a metal", "method": {"name": "r²SCAN", "program": "dft", "known_error": "In our tests on 21 metals, its reflectance near 633 nm missed the measured one by 4 percentage points in the median, but by 19 to 28 in copper, TiN and AuAl₂, and in an earlier test by 38 in VN."}, "notes": ["The spectrum is that of independent particles, without local fields or spin–orbit coupling. The free electrons' damping isn't calculated, but taken as 0.1 eV. The transitions between bands are smeared by 0.1 eV, and their lifetimes, which would smooth peaks and dips, are left out.", "A reflectance is a flat surface's at normal incidence, and the colour is that of its mirror reflection in daylight. They and ε are means over polarisations. The film is free-standing and has that mean ε, and the sunlight is AM1.5G. The sphere is far smaller than the wavelength, and a value for a range is a mean over photon energy. The dip is the lowest clear local minimum from 390 to 750 nm, and its place is only rough.", "The lowest plasmon is taken as the first energy at which ε₁ rises through zero with an ε₂ under 2, or under 5 if that zero is sharp. The strongest peak of energy loss can lie far higher. Over 8 eV ε₁ often grazes zero, so the plasmon can be many eV wide, and another zero could have counted. Its energy hasn't been tested against measurement."], "structure": {"cell": {"a": 5.483, "c": 19.947}, "sites": [["Ta", "3a", 0, 0, 0], ["Ta", "6c", 0, 0, 0.219], ["Rh", "9e", 0.5, 0, 0], ["Rh", "18h", 0.1638, 0.8362, 0.556]], "relaxed_in": "r²SCAN", "starting_structure": "a calculated one from the Alexandria database"}, "values": {"unscreened_plasma_energy_of_free_electrons_eV": 4.56, "least_unscreened_plasma_energy_over_polarisations_eV": 3.67, "polarisation_of_plasmon_and_onset": "across c", "lowest_plasmon_eV": 10.37, "interband_onset_eV": null, "reflectance_percent": {"450 nm": 62, "550 nm": 54, "633 nm": 52, "650 nm": 52}, "permittivity_at_633_nm": {"ε1": 15, "ε2": 24}, "dip_in_reflectance": {"wavelength_nm": 650, "reflectance_percent": 52}, "interband_ε2": {"0.5 eV": 78, "0.75 eV": 44, "1 eV": 36, "1.25 eV": 30, "1.5 eV": 28, "2 eV": 25, "3 eV": 42, "5 eV": 11}, "colour_CIELAB": {"L*": 79, "a*": 1, "b*": -6, "C*": 6}, "sunlight_absorbed_by_an_opaque_piece_percent": 40, "daylight_through_a_10_nm_film_percent": 14, "width_of_hyperbolic_range_eV": 0.0, "absorption_of_a_small_sphere_in_water_um2_per_um3": {"400 to 700 nm": 6.2, "700 to 1350 nm": 4.3}, "mean_interband_ε2_from_800_to_2500_nm": 40}, "ground_state": {"method": "r²SCAN", "program": "dft", "energy_above_hull_meV_per_atom": 16, "magnetic_order": "none"}, "notes_on_the_results": {"notes": ["The free electrons' plasma energy is 4.56 eV (4.9 across c and 3.7 along c). The plasmon is given for light polarised across c, where the crystal conducts best. That polarisation's ε₁ first rises through zero at 1.06 eV, but with an ε₂ of 36 that is too damped to count as a plasmon. The lowest zero that is sharp, or has little loss, is the plasmon at 10.37 eV.", "Up to 8 eV, the mean ε₂ of the transitions between bands has a local peak of 43 at 3.0 eV. For light polarised across c, the ε₂ of the transitions between bands is already over 1 at 0.3 eV, the lowest energy that is looked at, so no onset is given. A clear window, in which it stays under 1 just above the plasmon, is looked for only where the plasmon lies under 5 eV.", "At 633 nm, depending on the polarisation, it reflects 53% across c and 49% along c, a contrast of 4 points.", "The absorption of a small sphere of it in water has no strong, clear peak between 0.5 and 5 eV, but rises to 39 μm² per μm³ by 5 eV. The sphere's plasmon needs ε₁ near −3.5 and a small ε₂.", "From 1.06 eV to 1.21 eV, ε₁ is negative for one polarisation and positive for another, and that is the widest of several such stretches. But to count as hyperbolic it has to be larger in size than ε₂ in both, and no such range is 0.05 eV wide. Within that stretch it comes nearest at 1.16 eV, where ε is 1.4 + 32i across c and −1.7 + 35i along c.", "The remaining notes are on the crystal's structure and ground state.", "The crystal lies 16 meV per atom above another structure of this formula, a measured one (COD 1537859) in space group Pm-3m."]}, "run_times": {"this_property": ["r²SCAN single point with independent-particle optics (12 atoms, 432 k-points, 212 bands, k·p interpolation between the k-points): 4.0 min on 4 vCPUs (Intel Xeon)."]}}